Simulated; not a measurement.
{"formula": "Cu6ZnO8", "space_group": "Fm-3m", "property": "vacancy", "of": {"defect": "Zn vacancy", "ends_as": "Cu on Zn's site beside a vacancy of Cu", "charge": 0}, "method": {"name": "r²SCAN supercell, relaxed in a fixed cell", "program": "dft", "known_error": "In 25 pure metals the vacancy's energy was 0.3 eV from the measured one on average and up to 1.1 eV off; no alloy or metallic compound was checked, and of magnetic compounds only two oxides, whose O vacancies were 0.3 and 0.9 eV too high."}, "notes": ["It is in a ferrimagnetic supercell of 90 atoms that repeats every 11.0 Å.", "In the compound the chemical potential of Zn is at most its element's, and wherever it is lower, the vacancy costs less by as much.", "The remaining notes are on the crystal's structure and ground state.", "Without a U, r²SCAN can turn an insulating oxide or halide with moments into a metal.", "r²SCAN can give a metal moments that are too large, or that the real one lacks, and can choose the wrong order."], "caution": "The crystal's structure or ground state is in some doubt; see the notes after the results.", "structure": {"cell": {"a": 9.012}, "sites": [["Cu", "24d", 0, 0.25, 0.25], ["Zn", "4a", 0, 0, 0], ["O", "32f", 0.1417, 0.1417, 0.1417]], "relaxed_in": "r²SCAN", "starting_structure": "a calculated one, made by putting other elements into a structure from the Materials Project or the Crystallography Open Database and relaxing it with the learned potential PET-OMat"}, "values": {"formation_energy_with_its_atom_put_in_its_element_eV": 4.69, "the_same_with_no_atom_moved_eV": 5.49, "element_as": "hcp Zn (space group P6_3/mmc)", "change_of_net_moment_muB": -0.4}, "ground_state": {"method": "r²SCAN", "program": "dft", "energy_above_hull_meV_per_atom": 46, "magnetic_order": "ferrimagnetic", "kind_of_order_is_decided_in_this_method": false}, "notes_on_the_results": {"notes": ["Relaxing moves the nearest atoms: 8 O by between 0.16 Å inwards and 0.07 Å outwards. One Cu atom moves into the empty site and leaves its own, so the defect is an antisite beside a vacancy of Cu. The distances that shorten by 0.4 Å or more, to under 3.6 Å, are 2 Cu–O from 5.10 to 2.14 Å, 4 Cu–O from 3.87 to 2.29 Å, 1 Cu–Cu from 6.33 to 3.17 Å, 4 Cu–Cu from 5.49 to 3.21 Å and 2 Cu–Cu from 4.51 to 3.27 Å.", "A learned potential (PET-OMat) gave DFT its first guess, and found no other low minimum by pushing the atoms around this vacancy. The potential also relaxed nearby atoms of other elements into the empty site. Only its lowest result was a further starting structure for DFT, with one Cu moved in from 3.2 Å away. That led to the lowest form. No run began with a new bond between the anions around the site that the Cu left, which might lower the form with the moved Cu. A form with the site still empty could persist behind a barrier, which wasn't calculated. Such a search can miss a still lower form. Also relaxed: the same site from its first guess, 0.66 eV higher (its largest move is O's 0.03 Å).", "The remaining notes are on the crystal's structure and ground state.", "The magnetic order is undecided, since the lowest states are too close to rank with confidence.", "In its magnetic order, a distortion strains the crystal by up to 0.7% and shifts atoms by up to 0.03 Å, which is averaged out in the structure that is given."]}, "run_times": {"this_property": ["The learned potential PET-OMat, relaxations of a supercell with a vacancy (89 atoms, 1 defect position): 42 s on 16 vCPUs (AMD EPYC).", "r²SCAN relaxation in a fixed cell (89 atoms, 20 k-points, spin-polarised, 4 steps): 1.9 min on 16 vCPUs (Intel Xeon).", "r²SCAN single point, 3 runs (spin-polarised): from 56 s (15 atoms, 810 k-points) to 9.7 min (89 atoms, 135 k-points) on 16 vCPUs (Intel Xeon), summing to 13 min.", "r²SCAN single point (15 atoms, 120 k-points, spin-polarised): 42 s on 4 vCPUs (Intel Xeon).", "r²SCAN relaxation in a fixed cell, 3 runs (20 k-points, spin-polarised, 5 steps): from 9.0 min (90 atoms) to 9.9 min (89 atoms) on 16 vCPUs (Intel Xeon), summing to 28 min.", "r²SCAN single point, 3 runs (89 atoms, 20 k-points, spin-polarised): 2.3 to 7.7 min each on 16 vCPUs (Intel Xeon), summing to 16 min.", "r²SCAN single point (89 atoms, 135 k-points, spin-polarised): 5.3 min on 32 vCPUs (Intel Xeon).", "Together these used 19 vCPU-hours.", "Its runs, timed or not, include those on the perfect crystal, but not any shared ones behind its element's energy.", "Besides those, the learned potential PET-OMat, relaxations with an atom of another element moved into the empty site: 11 min on 16 vCPUs (Intel Xeon), for 64 vacancies at once."]}}